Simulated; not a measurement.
{"formula": "Na6MnF8", "space_group": "Fm-3m", "property": "relaxed structure and formation energy", "method": {"name": "r²SCAN+U (U = 1.7 eV on Mn)", "program": "dft", "known_error": "On oxides and halides with a U in our tests, it missed measured formation enthalpies by 0.03 eV per atom and volumes by 1% on average. Its competing phases and elements may have used any of our builds. Put on one zero, their energies agreed within 0.13 meV per atom in nine of ten, but about one magnetic run in fifty ended in another state."}, "notes": ["A learned potential took the relaxation's first steps, and DFT finished it. No distortion of lower symmetry was looked for, except any that an order of spins or orbitals brings, so the crystal may be unstable against one.", "The hull is built from a list of measured and predicted phases of these elements, in the same method. Most of those were relaxed by a learned potential and then loosely by DFT, which in a few left the potential's cell as it was.", "The energies of the metals with a U, and of O₂, F₂ and Cl₂, each have a shift that is fitted to measured formation enthalpies.", "In our tests on fluorides of Cr and Co, the method favoured the metal's higher valence by about 0.2 eV per metal atom, which bears on the energy above the hull.", "A label such as F1 counts that element's sites, in the structure's order.", "The formation energy is relative to bcc Na, Mn's fitted energy and F₂'s fitted energy.", "Our list of phases has no other structure of this formula, so none was compared.", "In our tests on five chlorides and bromides, the gap in r²SCAN with a U was up to 1.5 eV too narrow. We have tested no fluoride, whose gap may be several eV too narrow.", "r²SCAN+U can choose the wrong magnetic order, or give one to a crystal that really has none."], "caution": "Some of these results are doubtful; see the notes after them.", "structure": {"cell": {"a": 9.233}, "sites": [["Na", "24d", 0, 0.25, 0.25], ["Mn", "4a", 0, 0, 0], ["F", "8c", 0.25, 0.25, 0.25], ["F", "24e", 0.2281, 0, 0]], "relaxed_in": "r²SCAN+U (U = 1.7 eV on Mn)", "before_relaxation": {"source": "a calculated one, made by putting other elements into a structure from the Materials Project or the Crystallography Open Database and relaxing it with the learned potential PET-OMat", "space_group": "Fm-3m", "cell": {"a": 9.403}, "sites": [["Na", "24d", 0, 0.25, 0.25], ["Mn", "4a", 0, 0, 0], ["F", "8c", 0.25, 0.25, 0.25], ["F", "24e", 0.2269, 0, 0]]}}, "values": {"formation_energy_eV_per_atom": -2.955, "energy_above_hull_meV_per_atom": 11, "band_gap_eV": 3.74, "gap_is_direct": true, "least_direct_gap_eV": 3.74, "density_g_per_cm3": 2.91, "volume_Å3_per_atom": 13.12, "magnetic_order": "ferromagnetic", "kind_of_order_is_decided_in_this_method": false, "net_moment_μB_per_formula_unit": 5.0, "dimensions_of_bonding": 3, "is_polar": false, "nearest_neighbours_Å": {"Mn–F": 2.11, "Na–F": 2.31}, "neighbours": {"Na": "6 F (2 at 2.31 and 4 at 2.32 Å) [NaF₆ octahedron, angles 80 to 100°]", "Mn": "6 F at 2.11 Å [MnF₆ octahedron]", "F1": "6 Na at 2.31 Å", "F2": "1 Mn at 2.11 Å and 4 Na at 2.32 Å"}, "shortest_distances_of_other_pairs_Å": {"Na–Na": 3.26, "Na–Mn": 3.26}, "lowest_mixture_of_other_formulas": [{"formula": "NaF", "space_group": "Fm-3m", "share_of_atoms": 0.533, "formation_energy_eV_per_atom": -2.962, "structure_is_from": "the Materials Project"}, {"formula": "Na2MnF4", "space_group": "Pbam", "share_of_atoms": 0.467, "formation_energy_eV_per_atom": -2.972, "structure_is_by_analogy": true}], "energy_above_that_mixture_meV_per_atom": 11}, "notes_on_the_results": {"notes": ["Another state ties with parallel spins, which are shown by convention.", "The lowest orders that were compared lie within 1 meV per magnetic atom of each other, so in this method the crystal would order only below about 10 K, if at all, unless other pairs of spins couple more strongly.", "Through its 6 F, Na shares edges with 8 Na and 2 Mn, and corners with 6 Na (Na–F–Na 170 to 180°). Through its 6 F, Mn shares edges with 12 Na.", "The relaxed crystal is itself among the listed phases, one from Alexandria.", "The magnetic order is undecided, since the lowest states are too close to rank with confidence.", "The gap depends on the order: in r²SCAN+U and on the same k-points, another state, with opposed spins and no net moment, has a gap that is 0.12 eV wider.", "Occupations of the d shells' natural orbitals, out of 1 for each spin, with U = 1.7 eV on Mn: Mn, majority 1.00 × 5 and minority 0.08 × 2, 0.03 × 3.", "The band gap is direct, at Γ. Both edges of the gap belong to the majority spin. The valence bands are as high at X, to within 0.01 eV."]}, "run_times": {"relaxation_and_ground_state": ["The learned potential PET-OMat, first guess at the structure, which DFT may not use (15 atoms): 7 s on 4 vCPUs (Intel Xeon).", "r²SCAN+U single point, 5 runs (spin-polarised): from 12 s (15 atoms, 4×4×4 k-mesh, light settings) to 29 s (30 atoms, 32 k-points, light settings) on 4 vCPUs (Intel Xeon), summing to 92 s.", "r²SCAN+U single point (30 atoms, 108 k-points, spin-polarised): 6 s on 16 vCPUs (AMD EPYC).", "r²SCAN+U relaxation (15 atoms, 4×4×4 k-mesh, spin-polarised, 6 steps): 18 s on 4 vCPUs (Intel Xeon).", "r²SCAN+U single point with band energies (15 atoms, 6×6×6 k-mesh, bands at 32 k-points, spin-polarised): 4 s on 16 vCPUs (AMD EPYC).", "r²SCAN+U single point with band energies (15 atoms, 6×6×6 k-mesh, bands at 11 k-points, spin-polarised): 16 s on 4 vCPUs (Intel Xeon).", "Together these used 12 vCPU-minutes."]}}